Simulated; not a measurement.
{"formula": "Y4C7", "space_group": "P2_1/c", "property": "band gap", "method": {"name": "HSE06, without phonons or spin–orbit coupling, but for the values that name the coupling", "program": "dft", "known_error": "In our tests on 150 semiconductors to which it gave 1 to 4 eV, HSE06 missed the measured gap by 0.3 eV on average, and was up to about 1 eV too narrow in ionic ones."}, "notes": ["HSE06's band edges were sought on its k-mesh, at points where the ground state's bands lie at or near their edges, and where its own levels pointed to a narrower gap. So a place that symmetry doesn't fix is usually taken from those bands, and is only rough.", "Coordinates of k are in the reciprocal axes of the conventional cell."], "values": {"band_gap_eV": 1.18, "gap_type": "indirect", "valence_top_at": "Γ", "conduction_bottom_at": "near k = (0.04, 0.02, 0.25)", "least_direct_gap_eV": 1.23, "least_direct_gap_at": "Γ", "band_gap_with_spin_orbit_eV": 1.18}, "structure": {"cell": {"a": 3.708, "b": 12.607, "c": 13.778, "beta": 98.74}, "sites": [["Y", "4e", 0.1247, 0.0392, 0.3817], ["Y", "4e", 0.1326, 0.1959, 0.7896], ["Y", "4e", 0.2642, 0.7373, 0.4924], ["Y", "4e", 0.3008, 0.015, 0.1077], ["C", "4e", 0.1674, 0.6405, 0.3243], ["C", "4e", 0.2084, 0.1169, 0.95], ["C", "4e", 0.2456, 0.1101, 0.5484], ["C", "4e", 0.3033, 0.6515, 0.243], ["C", "4e", 0.3749, 0.671, 0.1521], ["C", "4e", 0.4099, 0.5837, 0.7714], ["C", "4e", 0.4147, 0.1043, 0.6396]], "relaxed_in": "r²SCAN", "starting_structure": "a calculated one from the Materials Project"}, "ground_state": {"method": "r²SCAN", "program": "dft", "energy_above_hull_meV_per_atom": 0, "band_gap_eV": 0.84, "magnetic_order": "none"}, "notes_on_the_results": {"notes": ["At their nearest, the two edges' k-points lie 0.15 Å⁻¹ apart.", "Spin–orbit coupling doesn't change the gap in r²SCAN on this structure, and so is taken not to change HSE06's."]}, "run_times": {"this_property": ["HSE06 single point with band energies (44 atoms, 28 k-points, bands at 6 k-points): 2.2 min on 32 vCPUs (AMD EPYC).", "r²SCAN+SOC single point with band energies (44 atoms, 28 k-points, with a search for the band edges over many further k-points): 47 s on 16 vCPUs (AMD EPYC).", "Together these used 83 vCPU-minutes.", "Of these, the runs added for a study of the band edges with spin–orbit coupling (methods run: r²SCAN+SOC) used 13 vCPU-minutes.", "A calculation may also rest on runs that weren't added for it."]}}